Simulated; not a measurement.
{"material": "amorphous SiO₂/largely crystalline HfO₂ with an oxide layer of 50% P and 50% Zr", "family": "dipole layers between amorphous silica and largely crystalline hafnia", "design": {"dopant": "Zr", "codopant": "P", "share": 50}, "added_cations_1e14_per_cm2": {"P": 3.63, "Zr": 3.63}, "method": "Learned potentials made this structure. NEP89 quenched the two films, and PET-MAD relaxed them, and then, with every mass set to 25 u, melted the middle of the stack at 5000 K, held it at 3200 K for 4.5 ps, cooled it to 1400 K in 9 ps and then to 100 K, and relaxed it. r²SCAN at 500 eV (PAW, Γ point, dipole correction) then relaxed it for up to 12 steps, towards 0.12 eV/Å. Atoms tagged 0 stayed where the potentials put them, and those tagged 2 moved as one body. The undoped stacks' and crystalline oxides' values were calculated beforehand in the DFT code, with the same PAW files. A threshold shift is the vacuum step of a blank, which is the same stack with a layer of HfO₂, less this stack's. In trials with P alone, no chain of bonds joined the silica to the hafnia in 3 of 16 cells. The shift of such a cell is that of two separate faces with the oxide between them, and not of a bonded gate stack.", "check_against_measurements": "This method missed its check: for six elements, differences between mean shifts were 0.32 V off, where 0.25 was allowed and predicting no change gives 0.44. That supports a large change's direction, and not its size. The other quantities are unchecked. No measured shift was compared for P. No measured shift was compared for Zr.", "limits": "There is no silicon channel, gate metal or fixed charge, and the layer was put at the interface by hand. The potentials have no explicit long-range electrostatics. PET-MAD's energies favour large dipoles more than r²SCAN's do, so it probably exaggerates differences between layers. The slab's free faces can set its gap. The melt's height is fixed by an assumed volume for each oxide, which the added thickness mostly repeats.", "note": "This is one small glass. Its step scatters from glass to glass by 0.6 to 1.2 V, depending on the layer, so only the mean of many is a prediction. A state's shares are as the DFT code divides it among the atoms, and another division would give other shares.", "zero_of_the_shifts": "The blank only adds HfO₂ to HfO₂, which should shift nothing, yet its vacuum step lies 0.26 ± 0.05 V from that of the stack with no layer, for an unknown cause. So the zero of these shifts is unsure by about that much, and those from the blank were mostly more negative than the measured ones.", "threshold_shift_of_all_cells_V": {"mean": -0.347, "standard_error": 0.082, "cells": 127, "mean_from_the_stack_with_no_layer": -0.082}, "r2SCAN": {"vacuum_step_hafnia_less_silica_eV": 0.972, "slab_gap_eV": 3.307, "highest_filled_state_shares": {"O": 0.95, "Si": 0.0, "Hf": 0.04, "P": 0.0, "Zr": 0.0}, "lowest_empty_state_shares": {"O": 0.66, "Si": 0.33, "Hf": 0.0, "P": 0.0, "Zr": 0.0}, "threshold_shift_V": -2.389, "largest_force_left_eV_per_angstrom": 0.571, "dopants": {"P": {"effective_coordination_number": 3.91, "oxygen_bond_angstrom": 1.54, "share_of_its_oxygens_on_Si": 0.38, "share_of_its_oxygens_on_Hf": 0.38}, "Zr": {"effective_coordination_number": 6.32, "oxygen_bond_angstrom": 2.118, "share_of_its_oxygens_on_Si": 0.05, "share_of_its_oxygens_on_Hf": 0.8}}, "Si_O_Si_bridges": 43, "oxygens_on_one_Si": 10, "O_O_bonds": 0}, "structure_from_the_learned_potentials": {"cell_angstrom": [10.5, 10.5, 30.0], "elements": "O O O O O O Si O O O O O Si Si O O Si O O Si O O Si Si O O O Si O Si Si O O O O O Si O O O Si O O Si Si Si O Si Si Si Si Si O O Si Si O O O O O Si O O Si O O O O O O O Hf O Hf Hf O Hf Hf Hf O Hf O O O O O O O Hf Hf O Hf Hf O O O O Hf O O O Hf O O O O Hf O O O O O Hf O O O Hf Hf Hf O Hf O O O Hf Hf O O O O O O O O O O Hf Hf O O O Hf O O O O O P O O O Zr O O P P O O O Zr Zr O P O O Zr O O O", "tags": "11011101000011110100001111110101011001101010001011111001111110011000000121112121222212212121211121221121211211122111211112222122112212222121112211111111111111111111111111", "positions_angstrom": [[0.028, 3.163, 10.852], [2.685, 9.27, 13.248], [5.738, 10.232, 6.4], [3.675, 4.015, 13.014], [1.108, 3.624, 13.196], [4.86, 1.519, 10.321], [6.43, 6.566, 7.628], [2.036, 5.114, 11.342], [1.25, 0.537, 7.513], [0.655, 1.933, 5.393], [3.642, 8.702, 6.838], [6.142, 5.999, 9.15], [6.826, 4.063, 15.518], [5.13, 6.767, 10.147], [10.12, 1.221, 9.198], [5.009, 8.562, 14.292], [0.728, 7.141, 8.029], [2.295, 1.977, 9.468], [9.621, 7.134, 5.482], [8.644, 1.46, 8.367], [10.139, 5.967, 7.787], [3.02, 0.403, 5.72], [3.372, 5.418, 12.243], [5.822, 0.734, 11.365], [0.146, 8.526, 16.128], [8.912, 2.251, 12.498], [8.593, 7.75, 10.418], [0.64, 4.39, 11.776], [0.461, 9.756, 5.287], [3.485, 8.085, 14.097], [0.999, 1.764, 8.55], [3.27, 6.681, 13.26], [2.16, 6.698, 7.377], [0.673, 7.297, 9.666], [7.383, 3.398, 14.176], [4.944, 6.432, 6.914], [1.363, 0.512, 5.896], [8.155, 2.156, 9.812], [6.869, 10.155, 10.684], [7.773, 0.113, 8.141], [3.504, 0.907, 9.686], [8.379, 9.39, 5.971], [5.627, 10.042, 17.029], [7.14, 9.61, 7.028], [4.124, 10.233, 6.777], [3.674, 7.267, 7.549], [2.978, 2.684, 15.131], [10.28, 2.947, 6.377], [10.103, 7.212, 10.888], [7.393, 8.664, 11.105], [3.226, 10.492, 12.356], [9.391, 1.939, 10.969], [8.144, 6.376, 17.056], [0.056, 8.493, 7.434], [9.87, 8.713, 5.981], [2.579, 2.93, 13.537], [2.66, 1.455, 12.838], [0.027, 8.42, 11.978], [4.533, 5.709, 11.175], [9.753, 0.244, 11.358], [6.475, 1.855, 12.273], [9.252, 5.818, 6.43], [8.962, 2.128, 6.915], [6.033, 7.795, 11.052], [7.597, 1.997, 13.427], [9.746, 4.379, 5.786], [3.961, 7.389, 9.144], [6.796, 8.162, 7.691], [7.65, 5.815, 6.836], [4.055, 0.388, 8.271], [0.745, 3.134, 7.693], [2.865, 10.343, 10.752], [5.128, 6.614, 23.182], [3.185, 9.562, 18.604], [6.126, 9.939, 15.204], [8.254, 4.812, 18.542], [5.127, 2.73, 24.656], [7.037, 7.974, 20.529], [3.378, 4.026, 24.286], [5.013, 0.315, 18.749], [1.628, 2.731, 24.658], [6.879, 9.277, 24.283], [10.378, 0.247, 22.897], [6.878, 2.776, 22.701], [6.824, 1.223, 19.1], [5.13, 7.982, 24.654], [5.128, 10.422, 24.708], [0.177, 8.99, 18.764], [3.376, 2.775, 22.701], [1.966, 8.558, 17.193], [3.378, 9.277, 24.283], [10.248, 1.139, 19.327], [6.876, 4.026, 24.286], [1.512, 5.527, 19.107], [5.253, 9.269, 20.118], [1.574, 1.687, 21.066], [3.378, 0.248, 22.894], [3.365, 4.593, 19.117], [8.626, 6.612, 23.184], [10.381, 8.027, 22.697], [1.607, 6.816, 20.932], [7.725, 8.769, 18.732], [10.378, 9.274, 24.285], [1.713, 9.426, 20.758], [3.379, 5.499, 22.897], [8.747, 6.914, 21.152], [2.656, 7.172, 18.638], [1.627, 6.612, 23.181], [6.453, 3.911, 18.869], [5.091, 4.127, 20.935], [10.124, 6.519, 18.836], [8.628, 7.981, 24.655], [8.627, 10.423, 24.713], [6.733, 2.772, 20.603], [4.923, 1.138, 14.871], [1.514, 0.045, 16.954], [10.379, 2.774, 22.704], [10.232, 2.811, 20.568], [10.384, 8.026, 20.608], [3.292, 3.049, 20.609], [8.733, 9.385, 20.872], [5.129, 1.363, 23.183], [3.379, 8.026, 22.699], [1.628, 5.172, 24.709], [5.127, 5.172, 24.71], [5.201, 5.421, 19.384], [1.628, 1.362, 23.185], [8.629, 2.732, 24.658], [3.468, 1.42, 19.467], [8.562, 4.02, 20.426], [8.624, 5.172, 24.712], [6.876, 5.498, 22.896], [1.322, 4.142, 20.548], [6.881, 8.027, 22.698], [1.627, 7.981, 24.652], [6.88, 0.25, 22.895], [1.629, 10.422, 24.711], [3.339, 8.286, 20.389], [10.377, 4.026, 24.287], [5.165, 1.606, 21.123], [4.965, 6.866, 20.877], [8.508, 1.581, 21.07], [8.63, 1.364, 23.187], [10.376, 5.499, 22.898], [6.652, 5.702, 15.184], [7.799, 3.878, 16.744], [2.85, 7.973, 15.574], [1.16, 4.62, 17.156], [0.621, 3.2, 17.412], [10.124, 5.729, 11.617], [1.629, 2.438, 18.239], [4.269, 1.84, 17.199], [1.684, 0.465, 19.282], [10.184, 10.15, 13.792], [5.599, 6.559, 17.285], [4.376, 2.244, 15.778], [6.766, 6.741, 16.353], [7.183, 8.133, 15.829], [7.071, 6.285, 19.455], [8.96, 10.324, 17.123], [8.524, 0.159, 19.349], [9.212, 8.135, 17.496], [9.944, 3.535, 18.437], [9.692, 9.654, 12.467], [5.267, 3.53, 15.681], [0.084, 2.35, 16.24], [10.371, 0.233, 15.884], [8.209, 9.082, 12.537], [4.848, 10.395, 12.354], [7.614, 0.72, 14.433]]}, "structure_after_r2SCAN": {"cell_angstrom": [10.5, 10.5, 30.0], "elements": "O O O O O O Si O O O O O Si Si O O Si O O Si O O Si Si O O O Si O Si Si O O O O O Si O O O Si O O Si Si Si O Si Si Si Si Si O O Si Si O O O O O Si O O Si O O O O O O O Hf O Hf Hf O Hf Hf Hf O Hf O O O O O O O Hf Hf O Hf Hf O O O O Hf O O O Hf O O O O Hf O O O O O Hf O O O Hf Hf Hf O Hf O O O Hf Hf O O O O O O O O O O Hf Hf O O O Hf O O O O O P O O O Zr O O P P O O O Zr Zr O P O O Zr O O O", "tags": "11011101000011110100001111110101011001101010001011111001111110011000000121112121222212212121211121221121211211122111211112222122112212222121112211111111111111111111111111", "positions_angstrom": [[-0.196, 3.298, 10.752], [2.308, 9.355, 13.006], [5.738, 10.232, 6.4], [3.391, 4.067, 12.99], [0.831, 3.719, 13.062], [4.765, 1.571, 10.31], [6.43, 6.566, 7.628], [1.864, 5.151, 11.208], [1.25, 0.537, 7.513], [0.655, 1.933, 5.393], [3.642, 8.702, 6.838], [6.142, 5.999, 9.15], [6.058, 4.026, 15.358], [5.079, 6.701, 10.158], [10.104, 1.202, 9.128], [4.41, 8.733, 14.394], [0.728, 7.141, 8.029], [2.29, 2.069, 9.428], [9.621, 7.134, 5.482], [8.644, 1.46, 8.367], [10.139, 5.967, 7.787], [3.02, 0.403, 5.72], [3.162, 5.461, 12.172], [5.653, 0.644, 11.299], [-0.913, 8.458, 16.028], [8.699, 2.594, 12.551], [8.481, 7.833, 10.294], [0.439, 4.517, 11.668], [0.461, 9.756, 5.287], [2.974, 8.187, 13.975], [0.999, 1.764, 8.55], [2.986, 6.774, 13.099], [2.16, 6.698, 7.377], [0.625, 7.364, 9.651], [6.681, 3.399, 14.029], [4.944, 6.432, 6.914], [1.363, 0.512, 5.896], [8.084, 2.202, 9.753], [6.599, 10.056, 10.508], [7.773, 0.113, 8.141], [3.449, 0.957, 9.631], [8.379, 9.39, 5.971], [4.522, 9.854, 17.055], [7.14, 9.61, 7.028], [4.124, 10.233, 6.777], [3.674, 7.267, 7.549], [2.406, 2.542, 14.946], [10.28, 2.947, 6.377], [9.987, 7.348, 10.811], [7.245, 8.653, 11.021], [2.994, 10.547, 12.202], [9.15, 2.141, 11.054], [7.003, 6.243, 16.965], [0.056, 8.493, 7.434], [9.87, 8.713, 5.981], [2.259, 2.957, 13.374], [2.429, 1.548, 12.56], [-0.153, 8.621, 11.84], [4.39, 5.656, 11.14], [9.484, 0.473, 11.404], [6.493, 1.662, 12.134], [9.252, 5.818, 6.43], [8.962, 2.128, 6.915], [5.961, 7.689, 11.109], [7.375, 2.092, 13.406], [9.746, 4.379, 5.786], [3.961, 7.389, 9.144], [6.796, 8.162, 7.691], [7.65, 5.815, 6.836], [4.055, 0.388, 8.271], [0.745, 3.134, 7.693], [2.742, 10.35, 10.583], [3.834, 6.377, 22.918], [2.007, 9.429, 18.405], [5.551, 9.951, 15.543], [7.032, 4.74, 18.449], [3.833, 2.493, 24.391], [5.745, 7.822, 20.285], [2.083, 3.789, 24.021], [3.81, 0.192, 18.806], [0.334, 2.493, 24.393], [5.585, 9.04, 24.018], [9.084, 0.01, 22.632], [5.584, 2.539, 22.436], [5.702, 1.042, 18.827], [3.836, 7.745, 24.389], [3.833, 10.185, 24.443], [-1.377, 9.143, 18.688], [2.082, 2.538, 22.436], [0.993, 8.514, 16.821], [2.084, 9.039, 24.018], [8.968, 1.179, 18.916], [5.581, 3.789, 24.021], [0.182, 5.408, 18.899], [3.982, 9.015, 19.977], [0.237, 1.506, 20.797], [2.084, 0.011, 22.629], [2.054, 4.546, 18.925], [7.332, 6.375, 22.919], [9.087, 7.79, 22.432], [0.336, 6.661, 20.658], [6.519, 8.59, 18.523], [9.084, 9.037, 24.02], [0.431, 9.261, 20.468], [2.085, 5.262, 22.632], [7.455, 6.686, 20.86], [1.252, 7.092, 18.293], [0.333, 6.375, 22.916], [5.276, 3.738, 18.645], [3.784, 3.78, 20.677], [8.902, 6.531, 18.652], [7.334, 7.744, 24.39], [7.333, 10.186, 24.448], [5.528, 2.513, 20.335], [4.563, 1.198, 14.937], [0.327, -0.01, 16.846], [9.085, 2.537, 22.439], [8.984, 2.678, 20.337], [9.052, 7.898, 20.383], [1.863, 2.94, 20.351], [7.377, 9.201, 20.744], [3.835, 1.126, 22.918], [2.085, 7.788, 22.434], [0.333, 4.935, 24.444], [3.833, 4.935, 24.445], [3.926, 5.134, 19.266], [0.334, 1.125, 22.92], [7.335, 2.494, 24.393], [2.178, 1.264, 19.306], [7.304, 3.832, 20.251], [7.33, 4.935, 24.447], [5.582, 5.261, 22.631], [0.072, 4.03, 20.434], [5.587, 7.79, 22.433], [0.333, 7.744, 24.388], [5.586, 0.013, 22.63], [0.335, 10.184, 24.446], [2.016, 8.076, 20.141], [9.083, 3.789, 24.022], [4.078, 1.188, 20.79], [3.621, 6.603, 20.662], [7.314, 1.37, 20.821], [7.336, 1.126, 22.922], [9.081, 5.261, 22.633], [5.871, 5.62, 14.902], [6.939, 3.774, 16.639], [1.986, 8.041, 15.239], [0.095, 4.562, 16.816], [-0.469, 3.206, 17.225], [9.972, 5.882, 11.559], [0.512, 2.439, 18.093], [3.412, 1.81, 17.14], [0.396, 0.319, 18.996], [9.915, 10.188, 13.771], [4.468, 6.643, 16.735], [3.737, 2.209, 15.756], [5.782, 6.668, 16.064], [6.458, 8.003, 15.618], [5.696, 6.153, 19.168], [7.52, 10.15, 16.707], [7.382, -0.041, 19.18], [8.042, 8.022, 17.282], [8.98, 3.746, 18.339], [9.465, 9.782, 12.409], [4.507, 3.564, 15.661], [-1.081, 2.309, 16.142], [9.157, 0.238, 15.724], [8.011, 9.164, 12.426], [4.616, 10.41, 12.297], [7.535, 0.867, 14.442]]}, "run_times": ["melt and quench of 2 cells with the learned potential PET-MAD, 64 runs (170 atoms): 2,089 to 5,265 s each on 4 vCPUs (AMD EPYC, Intel Xeon).", "r²SCAN relaxation, 128 runs (170 atoms): 126 to 1,198 s each on 16 vCPUs (AMD EPYC, Intel Xeon).", "HSE06 single point, 4 runs (170 atoms): 763 to 935 s each on 16 vCPUs (Intel Xeon)."]}